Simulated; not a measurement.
{"formula": "LaFeIrGe2", "space_group": "I-4m2", "property": "magnetic ground state among collinear orders", "method": {"name": "r²SCAN", "program": "dft", "known_error": "On metals of V to Ni other than oxides and halides in our tests, it told rightly whether a magnet has a net moment or is an antiferromagnet in 82 of 96, made strong magnets' net moments 14% too large on average, and gave moments to 13 of 22 that have no magnetic order. Its competing phases and elements may have used any of our builds. Put on one zero, their energies agreed within 0.13 meV per atom in nine of ten, but about one magnetic run in fifty ended in another state."}, "notes": ["The moments are spins alone, and a site's is that within a sphere whose radius is about 0.4 of its atom's shortest bond.", "The values with spin–orbit coupling rest on a further run, with no atom moved and the spins started along c. All the others leave it out.", "r²SCAN puts the magnetic metals Cr, Fe and Co too low in energy beside many of their compounds, so one that has been made can seem unstable, most of all where that element is among its competing phases.", "Plain r²SCAN's moments in the antiferromagnetic metals that we tested were about right where the measured ones are large, but 1 to 2 μB too high where those are about 2 μB or less. Plain r²SCAN also gives moments, small or large, to many metals that have no magnetic order."], "caution": "Some of these results are doubtful; see the notes after them.", "structure": {"cell": {"a": 4.18, "c": 10.657}, "sites": [["La", "2a", 0, 0, 0], ["Fe", "2c", 0, 0.5, 0.25], ["Ir", "2d", 0, 0.5, 0.75], ["Ge", "4e", 0, 0, 0.3735]], "relaxed_in": "r²SCAN", "starting_structure": "a guess, made by putting other elements into a structure that a learned potential had relaxed, and scaling its cell"}, "values": {"magnetic_order": "antiferromagnetic", "kind_of_order_is_decided_in_this_method": true, "net_moment_μB_per_formula_unit": 0.0, "site_moments_μB": {"Fe": [2.9, -2.9], "Ir": [0.08, -0.08]}, "with_spin_orbit": {"sizes_of_spin_moments_μB": {"Fe": 2.88}}, "without_it_on_the_same_k_points": {"sizes_of_spin_moments_μB": {"Fe": 2.89}}, "list_of_orders": [{"order": "the ground state's order (spins opposed in all of the Fe–Fe pairs at 4.23 Å, none at 5.98 Å and half at 6.01 Å)", "energy_meV_per_magnetic_atom": -125}, {"order": "spins opposed in half of the Fe–Fe pairs at 4.23 Å, all at 5.98 Å and half at 6.01 Å", "energy_meV_per_magnetic_atom": -70}, {"order": "spins opposed in none of the Fe–Fe pairs at 4.23 Å, none at 5.98 Å and all at 6.01 Å", "energy_meV_per_magnetic_atom": -35}, {"order": "parallel spins", "energy_meV_per_magnetic_atom": 0}]}, "ground_state": {"method": "r²SCAN", "program": "dft", "energy_above_hull_meV_per_atom": 77}, "notes_on_the_results": {"notes": ["By their coarse meshes of k-points, the list's energies can be several meV off.", "Spins are opposed in all of the Fe–Fe pairs at 4.18 Å and in none at 5.91 Å. The spins form alternating (110) layers, 3.0 Å apart.", "This is the lowest state found from five collinear starts. The list's distances and energies, per Fe, are from rougher runs with fewer k-points, on the structure relaxed from parallel spins. With the two compared states relaxed and with the full k-points, this state lies 143 meV per Fe below parallel spins. The list leaves out the state without moments, which lies at +276.", "In its magnetic order, a distortion strains the crystal by up to 0.7%, which is averaged out in the structure that is given."]}}